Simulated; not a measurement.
{"formula": "Cr7C3", "space_group": "Pnma", "property": "relaxed structure and ground state", "method": {"name": "r²SCAN", "program": "dft", "in_general": "The crystal is relaxed with density functional theory in a plane-wave PAW code, using r²SCAN, a meta-GGA functional, with spin. DFT starts from a learned potential's guess (PET-MAD or PET-OMat) where that lies near the starting structure, and from the starting structure too where the guess goes far. A few collinear magnetic orders are tried wherever a moment survives, and the relaxation keeps the starting symmetry unless such an order lowers it. All this is at 0 K, for perfectly ordered crystals, without zero-point energy, spin–orbit coupling, a Hubbard U or long-range dispersion forces.", "caveats": ["In our tests r²SCAN made most magnetic metals' net moments too large, a few by over half. A weak moment can be several times too large, and even a large one may not be real.", "r²SCAN puts the magnetic metals Cr, Fe and Co too low in energy beside many of their compounds, so one that has been made can seem unstable, most of all where that element is among its competing phases. In our tests, the formation energies of CoSb, Co₂P, Zr₂Co, HfCo₂, FeGe, FeSi and Cr₃Si lay about 0.1 to 0.2 eV per atom above measured ones, but those of Pt's alloys with Cr or Fe (CrPt₃, FePt, FePt₃ and Fe₃Pt) lay about as far below."]}, "notes": ["r²SCAN puts the magnetic metals Cr, Fe and Co too low in energy beside many of their compounds, so one that has been made can seem unstable, most of all where that element is among its competing phases. In our tests, the formation energies of CoSb, Co₂P, Zr₂Co, HfCo₂, FeGe, FeSi and Cr₃Si lay about 0.1 to 0.2 eV per atom above measured ones, but those of Pt's alloys with Cr or Fe (CrPt₃, FePt, FePt₃ and Fe₃Pt) lay about as far below.", "In our tests r²SCAN made most magnetic metals' net moments too large, a few by over half. A weak moment can be several times too large, and even a large one may not be real."], "structure": {"cell": {"a": 4.5, "b": 6.944, "c": 11.962}, "sites": [["Cr", "4c", 0.0566, 0.25, 0.1236], ["Cr", "4c", 0.2561, 0.25, 0.7027], ["Cr", "4c", 0.2705, 0.25, 0.914], ["Cr", "8d", 0.0483, 0.0642, 0.3103], ["Cr", "8d", 0.2526, 0.0666, 0.5171], ["C", "4c", 0.458, 0.25, 0.063], ["C", "8d", 0.035, 0.032, 0.8486]], "relaxed_in": "r²SCAN", "starting_structure": "a measured one from the Crystallography Open Database", "before_relaxation": {"space_group": "Pnma", "cell": {"a": 4.526, "b": 7.01, "c": 12.142}, "sites": [["Cr", "4c", 0.057, 0.25, 0.126], ["Cr", "4c", 0.25, 0.25, 0.706], ["Cr", "4c", 0.261, 0.25, 0.916], ["Cr", "8d", 0.056, 0.064, 0.311], ["Cr", "8d", 0.25, 0.065, 0.521], ["C", "4c", 0.459, 0.25, 0.062], ["C", "8d", 0.028, 0.029, 0.842]]}}, "values": {"volume_Å3_per_atom": 9.35, "density_g_per_cm3": 7.11, "formation_energy_eV_per_atom": 0.074, "cohesive_energy_eV_per_atom": 4.65, "band_gap_eV": 0.0, "magnetic_order": "antiferromagnetic", "net_spin_moment_μB_per_formula_unit": 0.0, "largest_atomic_spin_moment_μB": 1.28}, "measured": ["Measured at an unlisted temperature: a = 4.526 Å, b = 7.010 Å and c = 12.142 Å (Annales de Chimie (Paris) 5, 461, 1970; COD 1009019). The relaxed volume is 3.0% smaller. In the measured cell, the relaxed fractional coordinates put every atom within 0.09 Å of its measured place."], "notes_on_the_results": {"notes": ["Relaxed Cr₇C₃: space group Pnma, 40 atoms in the primitive cell, 9.35 Å³ per atom, 7.11 g/cm³", "Neighbours: Cr1 has 3 C (1 at 1.95 and 2 at 2.03 Å) and 11 Cr at 2.51 to 2.74 Å. Cr2 has 4 C (2 at 2.06 and 2 at 2.52 Å, the nearest two 95° apart) and 11 Cr at 2.52 to 2.70 Å. Cr3 has 3 C (1 at 1.97 and 2 at 2.01 Å) and 12 Cr at 2.52 to 2.78 Å. Cr4 has 3 C (1 at 2.03, 1 at 2.04 and 1 at 2.05 Å) and 11 Cr at 2.58 to 2.74 Å [1 more C at 2.75 Å]. Cr5 has 4 C (2 at 2.06 to 2.07 and 2 at 2.33 to 2.46 Å, the nearest two 146° apart) and 11 Cr at 2.45 to 2.78 Å. C1 and C2 have 8 Cr (6 at 1.95 to 2.07 and 2 at 2.33 to 2.52 Å).", "Formation energy: 0.074 eV per atom, from antiferromagnetic bcc Cr (space group Im-3m) and graphite (space group P6_3/mmc).", "Cohesive energy: 4.65 eV per atom, from free atoms. The elements' own are Cr 3.49, C 7.61.", "Magnetism: antiferromagnetic, with no net moment. Spins are opposed in all of the Cr5–Cr5 pairs at 2.45 Å and in all at 2.49 Å. The moments within atomic spheres, whose radii are about 0.4 of each atom's shortest bond and so grow with it, are Cr4 ±1.28, Cr5 ±0.65 μB.", "This is the lowest state found from 110 collinear starts. On one structure close to the final one, rougher runs with fewer k-points give the states these energies in meV per magnetic atom, by the share of pairs that are opposed: this order (all of Cr5–Cr5 at 2.45 Å and all at 2.49 Å), −26; none of Cr5–Cr5 at 2.45 Å, all at 2.49 Å, none of Cr1–Cr5 at 2.51 Å and half of Cr2–Cr2 at 2.52 Å, −9.6; none of Cr5–Cr5 at 2.45 Å, none at 2.49 Å, all of Cr1–Cr5 at 2.51 Å and all of Cr2–Cr2 at 2.52 Å, −6.9; parallel (no moment on Cr), 0. With each relaxed and with the full k-points, this state lies 11.0 meV per magnetic atom below the state that parallel spins led to. Some spins of a parallel start turned over by themselves, so there is no relaxed parallel state to compare with. The list leaves out further states, from −5.2 up. The atoms that count as magnetic here are 4/7 of the Cr.", "Band gap (r²SCAN): none, so it is a metal. The density of states at the Fermi level, averaged over about 0.1 eV, is 0.77 per eV per atom."]}, "run_times": {"this_calculation": ["The learned potential PET-OMat, first guess at the structure, which DFT may not use (40 atoms): 16 s on 4 vCPUs (AMD EPYC).", "r²SCAN single point, 18 runs (40 atoms, spin-polarised): from 7.0 min to 82 min (both of those: 120 k-points, light settings) on 4 vCPUs, summing to 13 h.", "r²SCAN single point, 40 runs (spin-polarised, light settings): from 3.9 min (40 atoms, 80 k-points) to 30 min (80 atoms, 60 k-points) on 32 vCPUs, summing to 6.2 h.", "r²SCAN single point, 16 runs (40 atoms, spin-polarised, light settings): from 2.2 min (108 k-points) to 36 min (120 k-points) on 16 vCPUs, summing to 2.8 h.", "r²SCAN single point, 19 runs (spin-polarised, light settings): from 24 s to 7.6 min (both of those: 40 atoms, 120 k-points) on one H100 GPU, summing to 50 min.", "r²SCAN relaxation, 5 runs (spin-polarised): from 8 s (40 atoms, 112 k-points, 6 steps) to 15 s (40 atoms, 112 k-points, 10 steps) on one H100 GPU, summing to 59 s.", "r²SCAN relaxation, 3 runs (40 atoms, spin-polarised): from 4.5 min (96 k-points, 10 steps) to 8.3 min (120 k-points, 17 steps) on 16 vCPUs, summing to 18 min.", "r²SCAN single point, 12 runs (40 atoms): from 48 s (120 k-points, light settings) to 13 min (120 k-points, spin-polarised, light settings) on 4 vCPUs, summing to 56 min.", "r²SCAN single point, 12 runs (spin-polarised): from 58 s to 9.1 min (both of those: 40 atoms, 120 k-points, light settings) on 16 vCPUs, summing to 34 min.", "r²SCAN single point, 3 runs (40 atoms, spin-polarised): from 6 s (240 k-points) to 9 s (120 k-points, light settings) on one H100 GPU, summing to 23 s.", "r²SCAN single point, with its SCF unconverged, 14 runs (spin-polarised, light settings): from 13 min to 36 min (both of those: 40 atoms, 120 k-points) on 16 vCPUs, summing to 4.9 h.", "r²SCAN single point, with its SCF unconverged, 12 runs (40 atoms, spin-polarised, light settings): from 13 min (80 k-points) to 99 min (120 k-points) on 4 vCPUs, summing to 9.5 h.", "r²SCAN single point with band energies (40 atoms, 240 k-points, bands at 130 k-points, spin-polarised): 4.5 min on 16 vCPUs (Intel Xeon).", "Together these used 430 vCPU-hours and 52 min of an H100."]}}